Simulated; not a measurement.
{"formula": "MgFeAs", "space_group": "P4/nmm", "property": "altermagnetism and spin splitting", "method": {"name": "r²SCAN", "program": "dft", "known_error": "Its classing of a given order agreed with a second analysis for all 137 antiferromagnets in our tests, so it is as sure as the calculated order and structure."}, "notes": ["These values belong to the calculated collinear order, which may well not be the real one, and another order would have others.", "The remaining notes are on the crystal's structure and ground state.", "r²SCAN puts the magnetic metals Cr, Fe and Co too low in energy beside many of their compounds, so one that has been made can seem unstable, most of all where that element is among its competing phases.", "In square sheets of Fe in tetrahedra, r²SCAN gives moments that are too large, and often a gap. Real crystals with such sheets are mostly metals, with smaller moments or, as in FeSe and LiFeAs, no magnetic order.", "r²SCAN can give a metal moments that are too large, or that the real one lacks, and can choose the wrong order."], "structure": {"origin_choice": 2, "cell": {"a": 3.847, "c": 6.565}, "sites": [["Mg", "2c", 0.25, 0.25, 0.331], ["Fe", "2a", 0.75, 0.25, 0], ["As", "2c", 0.25, 0.25, 0.7417]], "relaxed_in": "r²SCAN", "starting_structure": "a calculated one from the Alexandria database"}, "values": {"is_altermagnet": false, "largest_spin_moment_within_a_sphere_μB": 2.9}, "ground_state": {"method": "r²SCAN", "program": "dft", "energy_above_hull_meV_per_atom": 54, "magnetic_order": "antiferromagnetic"}, "notes_on_the_results": {"notes": ["In the calculated order, spins are parallel out to 6.08 Å, and opposed in all of the Fe–Fe pairs at 6.56 Å and in all at 7.11 Å. The real crystal's pattern can be another.", "It isn't an altermagnet, since a translation takes one spin's atoms to the other's, which makes the two spins' bands the same at every k-point. None of the orders that were searched is one."]}}